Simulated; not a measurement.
{"formula": "BaSrPd2As2", "space_group": "P-3m1", "property": "optical response and colour of a metal", "method": {"name": "r²SCAN+rVV10", "program": "dft", "known_error": "In our tests on 21 metals, its reflectance near 633 nm missed the measured one by 4 percentage points in the median, but by 19 to 28 in copper, TiN and AuAl₂, and in an earlier test by 38 in VN."}, "notes": ["The spectrum is that of independent particles, without local fields or spin–orbit coupling. The free electrons' damping isn't calculated, but taken as 0.1 eV. The transitions between bands are smeared by 0.1 eV, and their lifetimes, which would smooth peaks and dips, are left out.", "A reflectance is a flat surface's at normal incidence, and the colour is that of its mirror reflection in daylight. They and ε are means over polarisations. The film is free-standing and has that mean ε, and the sunlight is AM1.5G. The sphere is far smaller than the wavelength, and a value for a range is a mean over photon energy. The dip is the lowest clear local minimum from 390 to 750 nm, and its place is only rough.", "The lowest plasmon is taken as the first energy at which ε₁ rises through zero with an ε₂ under 2, or under 5 if that zero is sharp. The strongest peak of energy loss can lie far higher."], "values": {"unscreened_plasma_energy_of_free_electrons_eV": 4.46, "least_unscreened_plasma_energy_over_polarisations_eV": 1.02, "polarisation_of_plasmon_and_onset": "across c", "lowest_plasmon_eV": 3.2, "interband_onset_eV": null, "width_of_clear_window_above_plasmon_eV": 0.0, "reflectance_percent": {"450 nm": 44, "550 nm": 33, "633 nm": 45, "650 nm": 47}, "permittivity_at_633_nm": {"ε1": 1.2, "ε2": 6.3}, "dip_in_reflectance": {"wavelength_nm": 530, "reflectance_percent": 32}, "interband_ε2": {"0.5 eV": 1.8, "0.75 eV": 8.5, "1 eV": 22, "1.25 eV": 7.3, "1.5 eV": 6.5, "2 eV": 6.0, "3 eV": 4.0, "5 eV": 5.4}, "colour_CIELAB": {"L*": 68, "a*": 11, "b*": -6, "C*": 13}, "sunlight_absorbed_by_an_opaque_piece_percent": 50, "daylight_through_a_10_nm_film_percent": 54, "width_of_hyperbolic_range_eV": 0.68, "absorption_of_a_small_sphere_in_water_um2_per_um3": {"400 to 700 nm": 32, "700 to 1350 nm": 6.2}, "mean_interband_ε2_from_800_to_2500_nm": 10}, "structure": {"cell": {"a": 4.306, "c": 9.174}, "sites": [["Ba", "1a", 0, 0, 0], ["Sr", "1b", 0, 0, 0.5], ["Pd", "2d", "1/3", "2/3", 0.2615], ["As", "2d", "1/3", "2/3", 0.7404]], "relaxed_in": "r²SCAN+rVV10", "starting_structure": "a calculated one from the Alexandria database"}, "ground_state": {"method": "r²SCAN+rVV10", "program": "dft", "energy_above_hull_meV_per_atom": 4, "magnetic_order": "none"}, "notes_on_the_results": {"notes": ["The free electrons' plasma energy is 4.46 eV (5.4 across c and 1.0 along c). The plasmon is given for light polarised across c, where the crystal conducts best. That polarisation's ε₁ first rises through zero at 2.28 eV, but with an ε₂ of 5.3 that is too damped to count as a plasmon. The lowest zero that is sharp, or has little loss, is the plasmon at 3.20 eV. By axis, the lowest plasmons are: 3.20 eV (a zero at 2.28 eV is too damped) across c and none under 8 eV (a zero at 0.36 eV is too damped) along c.", "Up to 8 eV, the mean ε₂ of the transitions between bands has local peaks of 23 at 1.0 eV, 9.1 at 2.5 eV, 7.6 at 4.4 eV and 5.3 at 7.5 eV. For light polarised across c, the ε₂ of the transitions between bands is already over 1 at 0.3 eV, the lowest energy that is looked at, so no onset is given. It is over 1 at the plasmon, so no clear window, in which it would stay under 1, opens there.", "At 633 nm, by axis, ε is −3.6 + 6.0i across c and 11 + 6.7i along c. Depending on the polarisation, it reflects 51% across c and 33% along c, a contrast of 17 points by the unrounded values.", "Between 0.5 and 5 eV, a small sphere of it in water absorbs with its most prominent peak at 2.94 eV, where its cross-section for each volume is 56 μm² per μm³ and ε is −2.1 + 3.4i for the polarisation that absorbs most. The sphere's plasmon needs ε₁ near −3.5 and a small ε₂.", "From 1.07 eV to 1.75 eV the crystal is hyperbolic: ε₁ is negative for one polarisation and positive for another, and in both larger in size than ε₂. The loss matters least at 1.20 eV, where ε is −22 + 13i across c and 11 + 1.3i along c. Its lower end is set by the negative ε₁, and just beyond it ε is −28 + 28i across c. Its upper end is set by the negative ε₁, and just beyond it ε is −6.3 + 6.4i across c. The next widest such range is from 0.43 to 0.75 eV."]}, "run_times": {"this_property": ["r²SCAN+rVV10 single point with independent-particle optics (6 atoms, 500 k-points, 62 empty bands, k·p interpolation between the k-points): 31 min on 4 vCPUs (AMD EPYC)."]}}